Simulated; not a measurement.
{"formula": "SrMg3", "space_group": "Fm-3m", "property": "optical response and colour of a metal", "method": {"name": "r²SCAN", "program": "dft", "known_error": "In our tests on 21 metals, its reflectance near 633 nm missed the measured one by 4 percentage points in the median, but by 19 to 28 in copper, TiN and AuAl₂, and in an earlier test by 38 in VN."}, "notes": ["The spectrum is that of independent particles, without local fields or spin–orbit coupling. The free electrons' damping isn't calculated, but taken as 0.1 eV. The transitions between bands are smeared by 0.1 eV, and their lifetimes, which would smooth peaks and dips, are left out.", "A reflectance is a flat surface's at normal incidence, and the colour is that of its mirror reflection in daylight. They and ε are means over polarisations. The film is free-standing and has that mean ε, and the sunlight is AM1.5G. The sphere is far smaller than the wavelength, and a value for a range is a mean over photon energy.", "The lowest plasmon is taken as the first energy at which ε₁ rises through zero with an ε₂ under 2, or under 5 if that zero is sharp. The strongest peak of energy loss can lie far higher. Over 8 eV ε₁ often grazes zero, so the plasmon can be many eV wide, and another zero could have counted. Its energy hasn't been tested against measurement."], "caution": "The crystal's structure or ground state is in some doubt; see the notes after the results.", "structure": {"cell": {"a": 7.682}, "sites": [["Sr", "4a", 0, 0, 0], ["Mg", "4b", 0.5, 0.5, 0.5], ["Mg", "8c", 0.25, 0.25, 0.25]], "relaxed_in": "r²SCAN", "starting_structure": "a calculated one from the Alexandria database"}, "values": {"unscreened_plasma_energy_of_free_electrons_eV": 4.48, "lowest_plasmon_eV": 9.95, "interband_onset_eV": null, "reflectance_percent": {"450 nm": 72, "550 nm": 69, "633 nm": 67, "650 nm": 66}, "permittivity_at_633_nm": {"ε1": -12, "ε2": 21}, "interband_ε2": {"0.5 eV": 50, "0.75 eV": 42, "1 eV": 32, "1.25 eV": 25, "1.5 eV": 24, "2 eV": 20, "3 eV": 5.8, "5 eV": 1.4}, "plasmonic_quality_−ε1/ε2_at_633_nm": 0.57, "colour_CIELAB": {"L*": 86, "a*": 1, "b*": -2, "C*": 2}, "sunlight_absorbed_by_an_opaque_piece_percent": 32, "daylight_through_a_10_nm_film_percent": 25, "absorption_of_a_small_sphere_in_water_um2_per_um3": {"400 to 700 nm": 19, "700 to 1350 nm": 5.3}, "mean_interband_ε2_from_800_to_2500_nm": 34}, "ground_state": {"method": "r²SCAN", "program": "dft", "energy_above_hull_meV_per_atom": 77, "magnetic_order": "none"}, "notes_on_the_results": {"notes": ["With the transitions between bands, the lowest plasmon lies at 9.95 eV, where the mean ε₁ rises through zero and ε₂, with the free electrons' part, is 0.14.", "Up to 8 eV, the mean ε₂ of the transitions between bands has a local peak of 51 at 0.6 eV. It is already over 1 at 0.3 eV, the lowest energy that is looked at, so no onset is given. A clear window, in which it stays under 1 just above the plasmon, is looked for only where the plasmon lies under 5 eV.", "Between 0.5 and 5 eV, a small sphere of it in water absorbs with its most prominent peak at 4.97 eV, where its cross-section for each volume is 343 μm² per μm³ and ε is −3.2 + 1.5i. The sphere's plasmon needs ε₁ near −3.5 and a small ε₂.", "The remaining notes are on the crystal's structure and ground state.", "Another structure of this formula, one from Alexandria in space group R-3m, lies 65 meV per atom below the crystal."]}, "run_times": {"this_property": ["r²SCAN single point with independent-particle optics (4 atoms, 8×8×8 k-mesh, 58 bands, k·p interpolation between the k-points): 23 s on 4 vCPUs (Intel Xeon)."]}}